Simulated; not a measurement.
{"formula": "K3Cu3Nb2S8", "space_group": "C2/c", "property": "refractive index and optical absorption", "method": {"name": "r²SCAN+rVV10 by independent particles, moved to HSE06's gap, without excitons, local fields, phonons or spin–orbit coupling", "program": "dft", "known_error": "In our tests on 54 crystals with direct gaps over 1.2 eV, it missed the refractive index measured below the gap by 3% on average, while Abbe numbers were about a quarter too high, and absorption near the edge was often only half the measured."}, "notes": ["The onsets share the error of HSE06's gap. In our tests on nine compounds of Cu with an early transition metal, HSE06 was usually too wide, by 0.3 eV on average, and in two such oxides of Ag it was within 0.25.", "Coordinates of k are in the reciprocal axes of the conventional cell.", "The remaining notes are on the crystal's structure and ground state.", "r²SCAN+rVV10 puts Cu's and Ag's filled d levels too high, so such a compound's gap is typically 0.6 to 1.1 eV too narrow, and can close."], "values": {"refractive_index_at_long_wavelengths": 2.3, "electronic_permittivity": 5.28, "refractive_index_at_589_nm": 2.46, "refractive_index_at_589_nm_by_polarisation": {"nearly perpendicular to the ab plane": 2.31, "at 8° from a": 2.48, "along b": 2.6}, "birefringence_at_long_wavelengths": 0.231, "birefringence_at_589_nm": 0.288, "abbe_number": 9.1, "onset_of_direct_absorption_at_1_per_μm_eV": 3.07, "onset_above_band_gap_eV": 0.22, "onset_of_direct_absorption_at_10_per_μm_eV": 3.18, "direct_absorption_at_589_nm_per_μm": 0, "efficiency_of_an_ideal_solar_cell_0.5_μm_thick_by_direct_absorption_percent": 3.6}, "structure": {"cell": {"a": 23.25, "b": 5.508, "c": 14.229, "beta": 121.36}, "sites": [["K", "4a", 0, 0, 0], ["K", "8f", 0.1879, 0.4734, 0.0913], ["Cu", "4e", 0, 0.73, 0.25], ["Cu", "8f", 0.1232, 0.226, 0.2817], ["Nb", "8f", 0.1276, 0.2743, 0.7818], ["S", "8f", 0.0376, 0.4872, 0.1593], ["S", "8f", 0.0915, 0.0366, 0.8751], ["S", "8f", 0.1581, 0.0195, 0.6878], ["S", "8f", 0.2134, 0.4737, 0.3944]], "relaxed_in": "r²SCAN+rVV10", "starting_structure": "a calculated one from the Materials Project"}, "ground_state": {"method": "r²SCAN+rVV10", "program": "dft", "energy_above_hull_meV_per_atom": 0, "magnetic_order": "none"}, "notes_on_the_results": {"notes": ["Every transition is moved up by 0.80 eV, which makes the least direct gap 3.01 eV, as in HSE06. The band gap in HSE06 is 2.86 eV, and without phonons nothing is absorbed between the two.", "The transition across r²SCAN+rVV10's least direct gap, at a point near k = (0.11, 0.48, 0.07), is forbidden or nearly so: its Kane energy 2|p|²/m is under 0.01 eV. The first transition at that point whose mean Kane energy is 1 eV or more lies 1.47 eV higher.", "The polarisations' onsets lie close together: their spread, from where one reaches 1 per μm to where all do, is 0.04 eV.", "Up to 10 eV, the mean ε₂, smoothed by 0.1 eV, has peaks of 6.4 at 4.3 eV and 5.1 at 6.3 eV.", "Sunlight (AM1.5G) offers 2.7 mA/cm² above the band gap of 2.86 eV, of which a film 500 nm thick on a mirror, with no reflection at its front, absorbs 1.5 by direct transitions. With only the radiative loss of a perfect absorber with that gap, a film's efficiency would be 3.6%."]}, "run_times": {"this_property": ["HSE06 single point with band energies (32 atoms, 16 k-points, bands at 5 k-points): 41 s on 32 vCPUs (AMD EPYC).", "r²SCAN+rVV10 single point with independent-particle optics (32 atoms, 24 k-points, 320 bands, k·p interpolation between the k-points): 81 s on 16 vCPUs (AMD EPYC).", "r²SCAN+rVV10 single point with independent-particle optics (32 atoms, 24 k-points, 1 k-point for the optics, 75 empty bands): 49 s on 16 vCPUs (AMD EPYC).", "Together these used 57 vCPU-minutes."]}}